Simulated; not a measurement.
{"formula": "ZrNi5P", "space_group": "P4/mmm", "property": "electric field gradients and quadrupole couplings", "method": {"name": "r²SCAN", "program": "our DFT code", "known_error": "In our tests on 74 crystals, 83 quadrupole couplings of various elements lay typically 10% from the measured ones, and within 25% four times in five, though small ones can be far off."}, "notes": ["The gradients are for atoms at rest. Vzz is the tensor's principal value of largest size. A coupling is the size of eQVzz/h, for the isotope's tabulated quadrupole moment Q (Stone, IAEA, INDC(NDS)-0833, 2021). A site's number counts its element's sites in the structure's order."], "caution": "Some of these results are doubtful; see the notes after them.", "values": {"sites": {"Zr": {"Vzz_1e21_V_per_m2": 1.11, "asymmetry": 0.0, "isotope": "91Zr", "quadrupole_coupling_size_MHz": 4.73, "highest_NQR_line_MHz": 1.42}, "Ni1": {"Vzz_1e21_V_per_m2": -2.82, "asymmetry": 0.0, "Vzz_axis": "along c", "isotope": "61Ni", "quadrupole_coupling_size_MHz": 11.0, "highest_NQR_line_MHz": 5.51}, "Ni2": {"Vzz_1e21_V_per_m2": -0.85, "asymmetry": 0.05, "Vzz_axis": "along c", "isotope": "61Ni", "quadrupole_coupling_size_MHz": 3.35, "highest_NQR_line_MHz": 1.68}, "P": {"Vzz_1e21_V_per_m2": 3.56, "asymmetry": 0.0}}}, "structure": {"cell": {"a": 3.677, "c": 6.411}, "sites": [["Zr", "1a", 0, 0, 0], ["Ni", "1c", 0.5, 0.5, 0], ["Ni", "4i", 0, 0.5, 0.2987], ["P", "1d", 0.5, 0.5, 0.5]], "relaxed_in": "r²SCAN", "starting_structure": "a calculated one from the Alexandria database"}, "ground_state": {"method": "r²SCAN", "program": "our DFT code", "energy_above_hull_meV_per_atom": 98, "magnetic_order": "none"}, "notes_on_the_results": {"notes": ["By Löwdin's projections, Ni1's d orbitals hold 8.85 electrons, and dxy + dx²−y² − (dxz + dyz)/2 − dz² is 0.00, with z along the axis of Vzz; Ni2's d orbitals hold 8.89 electrons, and dxy + dx²−y² − (dxz + dyz)/2 − dz² is +0.02, with z along the axis of Vzz. These counts move charge from anions to cations, so they compare only between sites with like neighbours, and to about 0.03 electron. A positive imbalance makes Vzz more positive, but uneven p orbitals, which aren't counted, often outweigh it.", "The gradient at Ni1 and Ni2 is less sure than the known error says. In our repeats of gradients over 0.3 × 10²¹ V/m² that passed our other checks, our DFT code's and VASP's sizes differed by over a quarter at 17 of 48 sites of Ni and 12 of 44 of Ir, against 4% of all others.", "At Zr and P, a coarser mesh of k-points may change the gradient by up to a quarter, or by 0.04 × 10²¹ V/m² where it is small."]}, "run_times": {"this_property": ["Our DFT code, r²SCAN single point with electric field gradients (7 atoms, 4,356 k-points): 10 s on 16 vCPUs (AMD EPYC).", "Our DFT code, r²SCAN single point with electric field gradients (7 atoms, 2,016 k-points): 34 s on 4 vCPUs (Intel Xeon).", "Our DFT code, r²SCAN single point (7 atoms, 980 k-points): 22 s on 4 vCPUs (Intel Xeon).", "Together these used 6.4 vCPU-minutes."]}}